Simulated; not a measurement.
{"formula": "CuCd(SeO3)2", "space_group": "P2_1/c", "property": "Bader charges", "method": {"name": "r²SCAN+U (U = 3 eV on Cu), with Bader's analysis of the density", "program": "our DFT code", "known_error": "In our tests on over 100 crystals, our DFT code's and VASP's mean charges of an element differed by 0.01 e in the median, and by about 0.3 e at most, in perchlorates, where our DFT code's match a calculation with all the electrons."}, "notes": ["A Bader charge is not an oxidation state: in a salt it's usually smaller, and in an alloy it also counts how the atoms share the space.", "Our own script averages the atoms' charges, and gives any maximum of the density on a bond between two like atoms of a non-metal or metalloid to those atoms.", "The remaining notes are on the crystal's structure and ground state.", "In our tests on ten oxides and oxychlorides of divalent Cu, the gap in r²SCAN with a U missed measured ones by 0.4 eV on average, and was from 1.0 too narrow to 0.4 too wide.", "r²SCAN+U can choose the wrong magnetic order, or give one to a crystal that really has none."], "caution": "The crystal's structure or ground state is in some doubt; see the notes after the results.", "values": {"mean_charges_e": {"Cu": 1.26, "Cd": 1.41, "Se": 2.06, "O": -1.13}, "mean_basin_volumes_Å3": {"Cu": 10.9, "Cd": 15.2, "Se": 15.5, "O": 14.3}}, "structure": {"cell": {"a": 7.512, "b": 10.457, "c": 7.289, "beta": 93.83}, "sites": [["Cu", "4e", 0.183, 0.0818, 0.4744], ["Cd", "4e", 0.2407, 0.0473, 0.0168], ["Se", "4e", 0.0659, 0.7216, 0.748], ["Se", "4e", 0.4447, 0.6045, 0.1967], ["O", "4e", 0.0429, 0.6232, 0.9317], ["O", "4e", 0.0429, 0.6136, 0.5723], ["O", "4e", 0.1404, 0.2068, 0.2715], ["O", "4e", 0.2853, 0.0134, 0.711], ["O", "4e", 0.3679, 0.0112, 0.3306], ["O", "4e", 0.4812, 0.634, 0.4237]], "relaxed_in": "r²SCAN+U (U = 3 eV on Cu)", "starting_structure": "a measured one from the Crystallography Open Database"}, "ground_state": {"method": "r²SCAN+U", "program": "our DFT code", "energy_above_hull_meV_per_atom": 0, "magnetic_order": "ferromagnetic", "kind_of_order_is_decided_in_this_method": false}, "notes_on_the_results": {"notes": ["The remaining notes are on the crystal's structure and ground state.", "The magnetic order is undecided, since the lowest states are too close to rank with confidence.", "The gap depends on the order: in r²SCAN+U and on the same k-points, another state, with opposed spins and no net moment, has a gap that is 0.10 eV wider."]}, "run_times": {"this_property": ["Our DFT code, r²SCAN+U single point with Bader charges (40 atoms, 84 k-points, spin-polarised): 2.3 min on 16 vCPUs (AMD EPYC)."]}}